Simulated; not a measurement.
{"formula": "FeOF", "space_group": "P2_1/c", "property": "altermagnetism and spin splitting", "method": {"name": "r²SCAN+U (U = 2.5 eV on Fe)", "program": "dft", "known_error": "Its classing of a given order agreed with a second analysis for all 137 antiferromagnets in our tests, and r²SCAN overstated the largest splitting by 40% in the one metal that we set against photoemission (Yang et al., arXiv:2405.12575)."}, "notes": ["The remaining notes are on the crystal's structure and ground state.", "In our tests on oxides, the gap in r²SCAN with a U missed measured ones by 0.5 eV on average, and was about as often too wide as too narrow.", "r²SCAN+U can choose the wrong magnetic order, or give one to a crystal that really has none."], "caution": "The crystal's structure or ground state is in some doubt; see the notes after the results.", "structure": {"cell": {"a": 5.578, "b": 4.687, "c": 5.603, "beta": 114.2}, "sites": [["Fe", "4e", 0.2191, 0.0238, 0.2473], ["O", "4e", 0.0999, 0.1964, 0.908], ["F", "4e", 0.4055, 0.693, 0.1038]], "relaxed_in": "r²SCAN+U (U = 2.5 eV on Fe)", "starting_structure": "a calculated one from the Materials Project"}, "values": {"is_altermagnet": true, "largest_spin_moment_within_a_sphere_μB": 3.84, "wave_type": "d", "mean_splitting_in_the_top_1_eV_of_filled_states_eV": 0.08, "mean_splitting_in_the_bottom_1_eV_of_empty_states_eV": 0.018, "largest_splitting_in_those_filled_states_eV": 0.342, "is_clearly_below_other_sorts_of_order": true, "best_other_order_less_best_altermagnet_meV_per_magnetic_atom": 2.7}, "measured": ["Measured on FeOF (tetragonal, P42/mnm): ordered moment 4.8 μB (for Fe, neutron diffraction)."], "ground_state": {"method": "r²SCAN+U", "program": "dft", "energy_above_hull_meV_per_atom": 10, "magnetic_order": "antiferromagnetic"}, "notes_on_the_results": {"notes": ["In the calculated order, spins are parallel out to 3.26 Å, and opposed in all of the Fe–Fe pairs at 3.40 Å and in all at 3.51 Å. The real crystal's pattern can be another.", "It is an altermagnet, of d-wave type. No translation or inversion takes one spin's atoms to the other's, but a twofold screw rotation does. So the two spins' bands are split, with a sign that changes across two surfaces through Γ. Of the orders that were searched, the best that isn't an altermagnet lies 2.7 meV per Fe higher. That compares the best order of each sort on the structure and k-points of the search's rougher runs, and so leaves out what each gains by relaxing. An order that alternates from cell to cell is no altermagnet. For each of the 7 distinct ways to double the cell, the one that is most like this order was also run, with no atom moved from this order's own relaxed structure. The lowest of those, which alternates across the (100) planes, lies 3 meV per Fe higher. The energy that is given for the best other order counts the lowest of the doubled cells too.", "The splittings leave out spin–orbit coupling, and are between each band and the same band of the other spin at its k-point. A mean splitting is over a mesh of 1,009 k-points that is skewed to keep off the planes where symmetry allows no splitting. The largest splitting found in the top 1 eV of the filled states is 0.34 eV, between −1.20 and −0.86 eV from the valence top, at a point near k = (0.25, 0.1, 0.04). Bands are paired in order of energy, which understates a splitting where they cross. Here k is in the reciprocal axes of the conventional cell.", "The remaining notes are on the crystal's structure and ground state.", "Another structure of this formula, one from the Materials Project in space group P4_2/m, lies 8 meV per atom below the crystal."]}, "run_times": {"this_property": ["r²SCAN+U single point with band energies (12 atoms, 294 k-points, bands at 504 k-points, spin-polarised): 29 s on 16 vCPUs (Intel Xeon).", "r²SCAN+U single point, 8 runs (spin-polarised): from 17 s (12 atoms, 192 k-points) to 25 s (24 atoms, 96 k-points) on 16 vCPUs (Intel Xeon), summing to 2.7 min.", "Together these used 51 vCPU-minutes."]}}